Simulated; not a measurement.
{"formula": "Tl2TbDySe4", "space_group": "P2/m", "property": "band gap", "method": {"name": "HSE06, without phonons or spin–orbit coupling, but for the values that name the coupling", "program": "our DFT code", "known_error": "In our tests on six semiconductors with 4f electrons in the core, HSE06's gap was narrower than the measured one, mostly an edge of absorption, by 0.35 eV on average and by up to 0.6."}, "notes": ["Real 4f levels can lie within the gap, and absorb light below it.", "Coordinates of k are in the reciprocal axes of the conventional cell.", "The remaining notes are on the crystal's structure and ground state.", "Tb and Dy are calculated as trivalent, with their 4f electrons held in the core, so those moments and levels are left out. Their PAW files are pslibrary's, regenerated with an added f projector that was set by agreement with VASP.", "The ground state's values with spin–orbit coupling are our DFT code's without it, plus the changes that VASP finds in r²SCAN, since our DFT code can't add it with our PAW files that hold 4f electrons in the core."], "structure": {"cell": {"a": 7.166, "b": 4.137, "c": 8.055, "beta": 107.24}, "sites": [["Tl", "1a", 0, 0, 0], ["Tl", "1e", 0.5, 0.5, 0], ["Tb", "1f", 0, 0.5, 0.5], ["Dy", "1g", 0.5, 0, 0.5], ["Se", "2m", 0.2366, 0, 0.7066], ["Se", "2n", 0.2657, 0.5, 0.2939]], "relaxed_in": "r²SCAN+rVV10", "starting_structure": "a calculated one from the Alexandria database"}, "values": {"band_gap_eV": 1.72, "gap_type": "indirect", "valence_top_at": "zone-boundary point k = (0, 0, 0.5)", "conduction_bottom_at": "zone-boundary point k = (0.5, 0.5, −0.5)", "least_direct_gap_eV": 1.8, "least_direct_gap_at": "zone-boundary point k = (0, 0, 0.5)", "band_gap_with_spin_orbit_eV": 1.66, "least_direct_gap_with_spin_orbit_eV": 1.75}, "ground_state": {"method": "r²SCAN+rVV10", "program": "our DFT code", "energy_above_hull_meV_per_atom": 0, "band_gap_eV": 1.41, "band_gap_with_spin_orbit_eV": 1.36, "magnetic_order_without_4f_moments": "none"}, "notes_on_the_results": {"notes": ["The gap with spin–orbit coupling is HSE06's, less the 0.06 eV that the coupling takes from the gap in VASP's r²SCAN on this structure. That is only an estimate. The least direct gap with it is estimated in the same way. The coupling can't be added in our DFT code, since our PAW files with 4f electrons in the core are only scalar-relativistic."]}, "run_times": {"this_property": ["Our DFT code, HSE06 single point with band energies (8 atoms, 72 k-points, bands at 3 k-points): 2.8 min on 16 vCPUs (Intel Xeon)."]}}